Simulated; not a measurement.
{"formula": "Cu3V2O8", "space_group": "P-1", "property": "effective masses", "method": {"name": "r²SCAN without spin–orbit coupling or phonons, as the bare bands' conductivity masses, averaged over each edge's carriers at 300 K", "program": "The DFT code and BoltzTraP2 26.3.1"}, "notes": ["A carrier's mass is the harmonic mean over directions.", "The distance to the next band is the least at one k-point, among the states within 0.1 eV of the edge.", "The moments are held in their order, which a real crystal may have lost at 300 K. Another order, even of nearly the same energy, can halve or double a heavy mass.", "The remaining notes are on the crystal's structure and ground state.", "r²SCAN can choose the wrong magnetic order, or give one to a crystal that really has none."], "caution": "Some of these results are doubtful; see the notes after them.", "structure": {"cell": {"a": 5.078, "b": 5.416, "c": 6.501, "alpha": 69.47, "beta": 87.89, "gamma": 68.83}, "sites": [["Cu", "1a", 0, 0, 0], ["Cu", "2i", 0.2638, 0.1873, 0.3289], ["V", "2i", 0.3667, 0.3421, 0.7853], ["O", "2i", 0.1373, 0.6696, 0.6519], ["O", "2i", 0.2282, 0.1975, 0.0325], ["O", "2i", 0.3105, 0.6444, 0.167], ["O", "2i", 0.3796, 0.1396, 0.6221]], "relaxed_in": "r²SCAN", "starting_structure": "a measured one from the Crystallography Open Database"}, "values": {"electron_mass_mₑ": 11, "electron_masses_by_direction_mₑ": {"at 45° from b": 7.0, "at 18° from the normal to the ac plane": 10, "at 42° from the normal to the ab plane": 28}, "electron_density_of_states_mass_mₑ": 9.9, "effective_density_of_conduction_states_at_300_K_per_cm3": 7.8e+20, "distance_to_the_next_conduction_band_of_its_spin_eV": 0.01, "hole_mass_mₑ": 6.7, "hole_masses_by_direction_mₑ": {"at 3° from b": 3.2, "at 8° from the normal to the bc plane": 10, "at 3° from the normal to the ab plane": 34}, "hole_density_of_states_mass_mₑ": 7.9, "effective_density_of_valence_states_at_300_K_per_cm3": 5.6e+20, "distance_to_the_next_valence_band_of_its_spin_eV": 0.25}, "ground_state": {"method": "r²SCAN", "program": "dft", "energy_above_hull_meV_per_atom": 7, "magnetic_order": "antiferromagnetic"}, "notes_on_the_results": {"notes": ["The gap of these bands, 1.13 eV, is well under HSE06's, 3.32, but HSE06 can overstate the gaps of such compounds, so either may be the nearer.", "The magnetic cell is twice as large as the crystal's primitive cell. That folds the bands, so the next band can be the same one, brought from another wavevector.", "The remaining notes are on the crystal's structure and ground state.", "Another structure of this formula, a measured one (COD 9015127) in space group P2_1/c, lies 5 meV per atom below the crystal.", "Without a U, the gap in r²SCAN of a compound with moments on an open d shell can be several times too narrow."], "on_the_method": {"known_error": "We have no test on magnets or on bands as narrow as its electrons' and holes', whose masses depend strongly on the functional, and whose real carriers often hop as small polarons."}}, "run_times": {"this_property": ["r²SCAN single point with band energies, 5 runs (26 atoms, 140 k-points, spin-polarised): from 53 s (bands at 2 k-points) to 3.4 min (bands at 320 k-points) on 16 vCPUs, summing to 9.6 min.", "BoltzTraP2, band interpolation and Boltzmann transport (26 atoms, 12 bands, 348 irreducible k-points): 6 s on 4 vCPUs (AMD EPYC).", "Together these used 2.6 vCPU-hours."]}}